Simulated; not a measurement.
{"formula": "Ca(NH3)(H5BN)2", "space_group": "P2_1/c", "property": "large polarons", "method": {"name": "r²SCAN+rVV10, by Fröhlich's model and Feynman's solution of it, from the band masses, the Born charges and the vibrations at Γ, with the response to a field in r²SCAN", "program": "dft", "known_error": "In our tests on six simple semiconductors and halides, the electrons' coupling lay within 20% of the value that follows from measurements in five (listed by Devreese, arXiv:cond-mat/0004497) and was half of it in CuCl (whose measured phonon we took from memory), and holes, edges of d or f bands and compounds of Pb, Bi or Po weren't tested."}, "notes": ["Masses are in electron masses, at the polar phonons' energy from each band edge, and α is the Fröhlich coupling. The model leaves out short-range forces, which can trap a carrier whatever its α.", "Here k is in the reciprocal vectors of the cell that is given.", "The remaining notes are on the crystal's structure and ground state.", "The gap in r²SCAN+rVV10 is typically 20 to 30% too narrow, by our tests."], "caution": "Some of these results are doubtful; see the notes after them.", "values": {"electron_frohlich_coupling": 4.72, "electron_polaron_binding_meV": 206, "electron_polaron_mass_m_e": 5.4, "hole_frohlich_coupling": 6.35, "hole_polaron_binding_meV": null, "hole_polaron_mass_m_e": null, "mean_longitudinal_polar_phonon_meV": 41}, "structure": {"cell": {"a": 10.09, "b": 7.017, "c": 9.876, "beta": 117.35}, "sites": [["Ca", "4e", 0.2076, 0.2217, 0.4002], ["B", "4e", 0.1057, 0.5871, 0.735], ["B", "4e", 0.3483, 0.0973, 0.7325], ["N", "4e", 0.0377, 0.7426, 0.6148], ["N", "4e", 0.2823, 0.5412, 0.5155], ["N", "4e", 0.4209, 0.1115, 0.6244], ["H", "4e", 0.0465, 0.0664, 0.1797], ["H", "4e", 0.0309, 0.7037, 0.5128], ["H", "4e", 0.0971, 0.6341, 0.1439], ["H", "4e", 0.0831, 0.6141, 0.8467], ["H", "4e", 0.2147, 0.152, 0.6669], ["H", "4e", 0.2664, 0.5622, 0.6091], ["H", "4e", 0.2433, 0.5626, 0.7893], ["H", "4e", 0.2312, 0.6523, 0.444], ["H", "4e", 0.3476, 0.5662, 0.2743], ["H", "4e", 0.3934, 0.5601, 0.5511], ["H", "4e", 0.4702, 0.5123, 0.1195], ["H", "4e", 0.4112, 0.2012, 0.846], ["H", "4e", 0.4981, 0.7125, 0.8432]], "relaxed_in": "r²SCAN+rVV10", "starting_structure": "a measured one from the Crystallography Open Database"}, "ground_state": {"method": "r²SCAN+rVV10", "program": "dft", "energy_above_hull_meV_per_atom": 22, "magnetic_order": "none"}, "notes_on_the_results": {"notes": ["ε∞ is 2.63 and ε₀ is 5.59, and 1/ε∞ − 1/ε₀, as a mean over directions, is 0.200. The longitudinal polar modes that screen most lie between 16 and 150 meV. One mean stands for them only roughly.", "Electrons, at a point near k = (0.26, 0, −0.52): the conductivity mass is 1.3, and α uses ⟨√m⟩² = 1.4. Summed over the polar modes, α is 4.72, and with a mean phonon of 41 meV the length √(ħ/2mω) is 8.2 Å. The polaron is bound by 206 meV, and its mass is 5.4. By direction and band, the masses run from about 0.92 to 3.6 or more, so one mass stands for them only roughly. At 0.33 Å⁻¹ from this edge the band is still within 0.04 eV of it, where even the heaviest fitted mass would put it 0.12 eV away. So the band is flatter along that way than the model takes it to be, or has another valley there, and these carriers' values are rough.", "Holes, at the zone-boundary point k = (0.5, 0, 0): the conductivity mass is 2.1, and α uses ⟨√m⟩² = 2.5. Summed over the polar modes, α is 6.35, and with a mean phonon of 40 meV the length √(ħ/2mω) is 6.2 Å. The polaron is bound by 290 meV, and its mass is 47. With the band's anisotropy, the coupling is taken to add to the polaron's mass as α = 7.53 would in a round band. By direction and band, the masses run from about 1.3 to 10 or more, so one mass stands for them only roughly. The polaron's binding and mass count as no value, since so strongly coupled a carrier may well trap itself and hop, which a large polaron's model doesn't describe.", "The lowest vibration at Γ, at 52 cm⁻¹, is too near zero to tell whether the crystal would distort.", "The remaining notes are on the crystal's structure and ground state.", "Its volume ends 9% smaller than in the measured structure from which it began. The calculation leaves out thermal and zero-point expansion."]}, "run_times": {"this_property": ["r²SCAN+rVV10 finite-difference Γ-point phonons with their ground state (76 atoms, 16 k-points): 6.5 min on 16 vCPUs (AMD EPYC).", "r²SCAN DFPT permittivity and Born charges with their ground state (76 atoms, 16 k-points, further k-points of its own for the field's response): 23 s on 16 vCPUs (Intel Xeon).", "r²SCAN+rVV10 single point with band energies, 3 runs (76 atoms, 16 k-points): from 9 s (bands at 1 k-point) to 21 s (bands at 105 k-points) on 16 vCPUs, summing to 50 s.", "Together these used 2.1 vCPU-hours."]}}